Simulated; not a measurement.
{"formula": "Cr2B", "space_group": "I4/mcm", "property": "surface energy and work function", "of": {"face": "(1 0 0)", "terminations": ["B, with Cr at 0.85 Å beneath it as cut", "Cr, with Cr at 0.86 Å beneath it as cut"]}, "method": {"name": "r²SCAN on a slab", "program": "dft", "known_error": "In our r²SCAN tests, work functions were 0.2 eV too low on average and up to 0.7 (37 faces of 16 crystals), and five elements' mean surface energies within 21% of measurement; compounds' are untested."}, "notes": ["The slab has no spin, so any moment that Cr would take up at the face is left out.", "The surface stress is rough: in our test on one face of a metal, it went from 0.8 to 1.9 N/m with the mesh and the thickness.", "The cut breaks 46.1 Cr–Cr (2.40 to 2.72 Å) and 36.9 Cr–B (2.18 Å) bonds per nm², for the two new faces together.", "The slab's two sides differ, so its energy and stress are their means, and any pair of numbers is in the order of the terminations.", "The slab is bare and stoichiometric. A learned potential (PET-OMat) chose its cut and starting positions, from which r²SCAN relaxed it, with its middle held. A reconstruction may have been missed, and no other thickness was tried.", "The remaining notes are on the crystal's structure and ground state.", "A real form can lie above another if it is made at high pressure or temperature. DFT can also misrank two forms, as r²SCAN puts rutile above anatase, and hcp Co above bcc.", "r²SCAN puts the magnetic metals Cr, Fe and Co too low in energy beside many of their compounds, so one that has been made can seem unstable, most of all where that element is among its competing phases."], "values": {"mean_surface_energy_J_per_m2": 4.24, "work_function_eV": [4.88, 4.28], "mean_tensile_surface_stress_averaged_over_directions_N_per_m": 4.0, "outer_atoms_move_out_from_slab_middle_A": [{"B": -0.12}, {"Cr": -0.12}]}, "measured": ["Measured on Cr2B (phase not stated): work function 2.46 eV (thermionic emission).", "Measured on Cr2B (Fddd): work function 2.46 eV (extrapolated to 0 K from linear high-temperature dependence).", "Measured on Cr2B (phase not stated): work function 2.58 eV (298 K)."], "structure": {"cell": {"a": 5.108, "c": 4.245}, "sites": [["Cr", "8h", 0.166, 0.666, 0], ["B", "4a", 0, 0, 0.25]], "relaxed_in": "r²SCAN", "starting_structure": "a measured one from the Crystallography Open Database", "slab": {"atoms": 30, "thickness_A": 12.8, "surface_cell": {"a": 4.25, "b": 5.11, "gamma": 90.0}}}, "ground_state": {"method": "r²SCAN", "program": "dft", "energy_above_hull_meV_per_atom": 66, "magnetic_order": "none"}, "notes_on_the_results": {"notes": ["Another cut of this face gives 4.07 J/m².", "The remaining notes are on the crystal's structure and ground state.", "Another structure of this formula, one from the Materials Project in space group Fddd, lies 7 meV per atom below the crystal."]}, "run_times": {"this_property": ["The learned potential PET-OMat, first guess at the structure, which DFT may not use (6 atoms): 9 s on 4 vCPUs (Intel Xeon).", "The learned potential PET-OMat, screening and relaxations of candidate slabs, 4 runs (at most 112 atoms): from 47 s (1 face) to 3.2 min (13 faces) on 16 vCPUs (AMD EPYC), summing to 5.9 min.", "r²SCAN relaxation in a fixed cell, 4 runs (cell with vacuum): from 24 s (24 atoms, 81 k-points, 6 steps) to 1.9 min (60 atoms, 36 k-points, 7 steps) on 16 vCPUs (AMD EPYC), summing to 4.0 min.", "r²SCAN single point, 5 runs: from 25 s (24 atoms, 169 k-points, cell with vacuum) to 74 s (60 atoms, 81 k-points, cell with vacuum) on 16 vCPUs (AMD EPYC), summing to 3.7 min.", "r²SCAN single point, 3 runs (6 atoms): from 30 s (3,042 k-points) to 34 s (3,718 k-points) on 4 vCPUs (AMD EPYC), summing to 97 s.", "Together these used 3.7 vCPU-hours.", "These runs were for 4 cuts of its faces together."]}}